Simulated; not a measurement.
{"formula": "CeInSe2", "space_group": "R-3m", "property": "magnetic ground state among collinear orders", "method": {"name": "r²SCAN+rVV10", "program": "dft", "known_error": "On compounds of Ce, Yb and the actinides in our tests, it told rightly whether a magnet has a net moment or is an antiferromagnet in 29 of 41, and gave moments to 30 of 43 that have no magnetic order. Its competing phases and elements may have used any of our builds. Put on one zero, their energies agreed within 0.13 meV per atom in nine of ten, but about one magnetic run in fifty ended in another state."}, "notes": ["The moments are spins alone, and a site's is that within a sphere whose radius is about 0.4 of its atom's shortest bond.", "r²SCAN leaves the 4f electron of trivalent Ce at the Fermi level, which can make an insulator a metal. A partly filled 4f shell has several states in r²SCAN, and a calculation can end in one that is up to 0.1 eV per atom above the lowest.", "The nearest spins form triangles, whose three spins can't all be opposed. So a non-collinear order, which this search leaves out, may be lower.", "The moment on Ce is the spin alone, without the orbital moment, which opposes the spin and is usually larger."], "caution": "Some of these results are doubtful; see the notes after them.", "structure": {"cell": {"a": 4.303, "c": 22.853}, "sites": [["Ce", "3a", 0, 0, 0], ["In", "3b", 0, 0, 0.5], ["Se", "6c", 0, 0, 0.2612]], "relaxed_in": "r²SCAN+rVV10", "starting_structure": "a calculated one from the Open Quantum Materials Database"}, "values": {"magnetic_order": "antiferromagnetic", "kind_of_order_is_decided_in_this_method": false, "net_moment_μB_per_formula_unit": 0.0, "site_moments_μB": {"Ce": [1.02, -1.02]}, "list_of_orders": [{"order": "the ground state's order (spins opposed in 2/3 of the Ce–Ce pairs at 4.30 Å, 1/3 at 7.45 Å and 2/3 at 8.01 Å)", "energy_meV_per_magnetic_atom": -1.0}, {"order": "spins opposed in none of the Ce–Ce pairs at 4.30 Å, none at 7.45 Å and all at 8.01 Å", "energy_meV_per_magnetic_atom": -0.4}, {"order": "spins opposed in none of the Ce–Ce pairs at 4.30 Å, none at 7.45 Å and half at 8.01 Å", "energy_meV_per_magnetic_atom": -0.1}, {"order": "parallel spins", "energy_meV_per_magnetic_atom": 0}]}, "ground_state": {"method": "r²SCAN+rVV10", "program": "dft", "energy_above_hull_meV_per_atom": 81}, "notes_on_the_results": {"notes": ["By their coarse meshes of k-points, the list's energies can be several meV off.", "The magnetic order is undecided, since the lowest states are too close to rank with confidence. One of them has a net moment of 1.0 μB per formula unit, and the values are for another. Spins are opposed in 2/3 of the Ce–Ce pairs at 4.30 Å.", "This is the lowest state found from seven collinear starts. The list's distances and energies, per Ce, are from rougher runs with fewer k-points, on the structure relaxed from parallel spins. With the full k-points, and relaxed only where that promised a gain, this state lies 0.9 meV per Ce below parallel spins. Relaxing this order promised next to no gain, so its structure is the one to which the parallel start relaxed. The gap depends on the order: in r²SCAN+rVV10 and on the same k-points, another state, with a net moment of 1.0 μB per formula unit, has a gap that is 0.05 eV narrower. The list leaves out further states, from +0.1 up.", "Beside the open 4f shell of trivalent Ce, the gap in r²SCAN+rVV10 usually opens at the 4f levels, and one of this size was typically a third of HSE06's in our tests."]}}